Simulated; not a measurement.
{"formula": "BaMg4", "space_group": "I4/mmm", "property": "relaxed structure and formation energy", "method": {"name": "r²SCAN", "program": "dft", "known_error": "On alloys and other crystals with few anions or none in our tests, it missed measured formation enthalpies by 0.05 eV per atom and volumes by 1.5% on average. Its competing phases and elements may have used any of our builds. Put on one zero, their energies agreed within 0.13 meV per atom in nine of ten, but about one magnetic run in fifty ended in another state."}, "notes": ["A learned potential took the relaxation's first steps, and DFT finished it. No distortion of lower symmetry was looked for, except any that an order of spins or orbitals brings, so the crystal may be unstable against one.", "The hull is built from a list of measured and predicted phases of these elements, in the same method. Most of those were relaxed by a learned potential and then loosely by DFT, which in a few left the potential's cell as it was.", "The states at the Fermi level are averaged over about 0.1 eV.", "The formation energy is relative to bcc Ba and hcp Mg.", "Our list of phases has no other structure of this formula, so none was compared."], "structure": {"cell": {"a": 7.34, "c": 5.574}, "sites": [["Ba", "2a", 0, 0, 0], ["Mg", "8j", 0.1973, 0.5, 0]], "relaxed_in": "r²SCAN", "before_relaxation": {"source": "a calculated one from the Alexandria database", "space_group": "I4/mmm", "cell": {"a": 7.353, "c": 5.589}, "sites": [["Ba", "2a", 0, 0, 0], ["Mg", "8j", 0.1973, 0.5, 0]]}}, "values": {"formation_energy_eV_per_atom": -0.001, "energy_above_hull_meV_per_atom": 82, "cohesive_energy_eV_per_atom": 1.78, "band_gap_eV": 0.0, "states_at_fermi_level_per_eV_per_atom": 0.51, "unenhanced_sommerfeld_coefficient_mJ_per_K2_per_mol_of_atoms": 1.2, "density_g_per_cm3": 2.59, "volume_Å3_per_atom": 30.03, "magnetic_order": "none", "dimensions_of_bonding": 3, "is_polar": false, "nearest_neighbours_Å": {"Mg–Mg": 2.9, "Ba–Mg": 3.56}, "neighbours": {"Ba": "16 Mg (8 at 3.56 and 8 at 3.95 Å)", "Mg": "7 Mg (1 at 2.90, 2 at 3.14 and 4 at 3.46 Å) and 4 Ba (2 at 3.56 and 2 at 3.95 Å)"}, "lowest_mixture_of_other_formulas": [{"formula": "Ba6Mg23", "space_group": "Fm-3m", "share_of_atoms": 0.932, "formation_energy_eV_per_atom": -0.084, "structure_is_from": "the Materials Project"}, {"formula": "Ba2Mg17", "space_group": "R-3m", "share_of_atoms": 0.068, "formation_energy_eV_per_atom": -0.068, "structure_is_from": "the Materials Project"}], "energy_above_that_mixture_meV_per_atom": 82}, "notes_on_the_results": {"notes": ["No moments survive from a start with parallel spins."]}, "run_times": {"relaxation_and_ground_state": ["The learned potential PET-MAD, first guess at the structure, which DFT may not use (5 atoms): 15 s on 4 vCPUs (AMD EPYC).", "r²SCAN single point, 4 runs (5 atoms): from 5 s (256 k-points, light settings) to 10 s (9×9×9 k-mesh) on 4 vCPUs (AMD EPYC), summing to 31 s.", "r²SCAN relaxation (5 atoms, 256 k-points, 6 steps): 13 s on 4 vCPUs (AMD EPYC).", "r²SCAN single point with band energies (5 atoms, 7×7×7 k-mesh, bands at 149 k-points): 10 s on 4 vCPUs (AMD EPYC).", "Together these used 4.6 vCPU-minutes."]}}